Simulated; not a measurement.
{"formula": "CeTeI", "space_group": "Pmmn", "property": "band gap", "method": {"name": "HSE06, without phonons or spin–orbit coupling", "program": "dft", "known_error": "We have no test on such magnets, and in our tests on 44 magnetic insulators of 3d metals HSE06 missed the measured gap by 0.7 eV on average."}, "notes": ["Whether the gap is direct is judged in the zone of the magnetic cell, which is twice as large as the crystal's primitive cell and folds its bands.", "Spin–orbit coupling, which is left out, splits a partly filled f shell, and may change this gap markedly.", "The remaining notes are on the crystal's structure and ground state.", "r²SCAN leaves the 4f electron of trivalent Ce at the Fermi level, which can make an insulator a metal. A partly filled 4f shell has several states in r²SCAN, and a calculation can end in one that is up to 0.1 eV per atom above the lowest.", "r²SCAN+rVV10 can choose the wrong magnetic order, or give one to a crystal that really has none."], "caution": "The crystal's structure or ground state is in some doubt; see the notes after the results.", "structure": {"origin_choice": 2, "cell": {"a": 4.593, "b": 6.296, "c": 8.731}, "sites": [["Ce", "2a", 0.25, 0.25, 0.1484], ["Te", "2b", 0.25, 0.75, 0.1071], ["I", "2b", 0.25, 0.75, 0.6041]], "relaxed_in": "r²SCAN+rVV10", "starting_structure": "a calculated one from the Alexandria database"}, "values": {"band_gap_eV": 2.59, "gap_type": "indirect, but nearly direct", "least_direct_gap_eV": 2.61, "band_gap_with_spin_orbit_eV": null}, "ground_state": {"method": "r²SCAN+rVV10", "program": "dft", "energy_above_hull_meV_per_atom": 54, "band_gap_eV": 0.98, "band_gap_with_spin_orbit_eV": 0.93, "magnetic_order": "antiferromagnetic", "kind_of_order_is_decided_in_this_method": false}, "notes_on_the_results": {"notes": ["HSE06 with spin–orbit coupling isn't set up here for magnets. The change that the coupling makes in r²SCAN+rVV10 would leave a gap of 2.54 eV, but what it does to this partly filled shell there needn't hold in HSE06.", "The remaining notes are on the crystal's structure and ground state.", "The magnetic order is undecided, since the states that were compared may fill their orbitals differently."]}, "run_times": {"this_property": ["HSE06 single point with band energies (12 atoms, 20 k-points, bands at 9 k-points, spin-polarised): 25 min on 16 vCPUs (Intel Xeon)."]}}